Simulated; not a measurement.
{"formula": "ZrTi3N4", "space_group": "Pm-3m", "property": "shifts of the vibrations at Γ with pressure", "method": {"name": "harmonic modes at Γ, from force constants by perturbation theory in r²SCAN, in cells with 2% less and more volume, with the shape and atoms relaxed", "program": "The DFT code, with our own scripts for the modes and their slopes", "known_error": "In our only test on a metal, Sb, the slope was nearly twice the measured one, while in 14 insulators without moments, half of 62 measured slopes, all under 10 cm⁻¹ per GPa, were met within 0.4."}, "notes": ["A Grüneisen parameter is −d ln ν/d ln V, and a slope is that times the frequency over the bulk modulus, both at zero pressure and 0 K.", "In our tests, two codes' Grüneisen parameters differed by up to 0.15 for lines above 170 cm⁻¹, and mostly by up to 0.4 for those from 90 to 150, and none under 90 was compared.", "The k-points can move a metal's low modes far: in our tests a denser mesh raised one by half in one metal, and made a large imaginary one real in another."], "caution": "Some of these results are doubtful; see the notes after them.", "structure": {"cell": {"a": 4.343}, "sites": [["Zr", "1a", 0, 0, 0], ["Ti", "3c", 0, 0.5, 0.5], ["N", "1b", 0.5, 0.5, 0.5], ["N", "3d", 0.5, 0, 0]], "relaxed_in": "r²SCAN", "starting_structure": "an ordered model of a disordered alloy, made by putting other elements into a structure from the Materials Project or the Crystallography Open Database and relaxing it with the learned potential PET-OMat"}, "values": {"highest_mode_slope_cm-1_per_GPa": 3.9, "highest_mode_gruneisen_parameter": 1.73, "least_gruneisen_parameter_of_modes_from_50_cm-1": 1.24, "modes": [{"frequency_cm-1": 216, "symmetry": "T1u", "allowed_in": "infrared", "gruneisen_parameter": 1.52, "slope_cm-1_per_GPa": 1.2, "kinetic_energy_and_motion": "Ti 68%, Zr 28%"}, {"frequency_cm-1": 264, "symmetry": "T2u", "allowed_in": "neither Raman nor infrared", "gruneisen_parameter": 1.24, "slope_cm-1_per_GPa": 1.2, "kinetic_energy_and_motion": "Ti 95%"}, {"frequency_cm-1": 280, "symmetry": "T1u", "allowed_in": "infrared", "gruneisen_parameter": 1.76, "slope_cm-1_per_GPa": 1.8, "kinetic_energy_and_motion": "Ti 65%, Zr 33%"}, {"frequency_cm-1": 450, "symmetry": "T1u", "allowed_in": "infrared", "gruneisen_parameter": 2.22, "slope_cm-1_per_GPa": 3.6, "kinetic_energy_and_motion": "N 83%, Ti 16%; stretches Ti–N"}, {"frequency_cm-1": 464, "symmetry": "T2u", "allowed_in": "neither Raman nor infrared", "gruneisen_parameter": 1.87, "slope_cm-1_per_GPa": 3.1, "kinetic_energy_and_motion": "N 95%; stretches Ti–N"}, {"frequency_cm-1": 483, "symmetry": "T1u", "allowed_in": "infrared", "gruneisen_parameter": 1.63, "slope_cm-1_per_GPa": 2.8, "kinetic_energy_and_motion": "N 99%; stretches Ti–N"}, {"frequency_cm-1": 636, "symmetry": "T1u", "allowed_in": "infrared", "gruneisen_parameter": 1.73, "slope_cm-1_per_GPa": 3.9, "kinetic_energy_and_motion": "N 93%; stretches Zr–N"}], "bulk_modulus_GPa": 280}, "ground_state": {"method": "r²SCAN", "program": "dft", "energy_above_hull_meV_per_atom": 74, "magnetic_order": "none"}, "notes_on_the_results": {"notes": ["If it's really a metal, free electrons largely hide the infrared lines.", "A separate calculation of its harmonic spectrum, by frozen waves, found no imaginary mode at its own wavevectors."]}, "run_times": {"this_property": ["r²SCAN relaxation in a fixed cell, 3 runs (8 atoms, 1,024 k-points, 1 step): 8 to 11 s each on 4 vCPUs (AMD EPYC), summing to 28 s.", "r²SCAN DFPT Γ-point phonons with their ground state, 3 runs (8 atoms, 1,024 k-points): 1.8 to 2.5 min each on 16 vCPUs (AMD EPYC), summing to 6.2 min.", "Together these used 1.7 vCPU-hours."]}}